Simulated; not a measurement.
{"formula": "Sr2GeBr6", "space_group": "P2_1/c", "property": "relaxed structure and formation energy", "method": {"name": "r²SCAN+rVV10", "program": "dft"}, "notes": ["A learned potential took the relaxation's first steps, and DFT finished it. No distortion of lower symmetry was looked for, except any that an order of spins or orbitals brings, so the crystal may be unstable against one.", "The hull is built from a list of measured and predicted phases of these elements, in the same method. Most of those were relaxed by a learned potential and then loosely by DFT, which in a few left the potential's cell as it was.", "A label such as Br1 counts that element's sites, in the structure's order.", "Our list of phases has no other structure of this formula, so none was compared.", "The gap of a halide in r²SCAN+rVV10 is typically 25 to 35% too narrow, by our tests."], "structure": {"cell": {"a": 6.884, "b": 7.938, "c": 12.044, "beta": 123.9}, "sites": [["Sr", "4e", 0.2905, 0.1121, 0.7487], ["Ge", "2a", 0, 0, 0], ["Br", "4e", 0.1318, 0.0338, 0.2614], ["Br", "4e", 0.2227, 0.6864, 0.0591], ["Br", "4e", 0.3992, 0.1761, 0.0629]], "relaxed_in": "r²SCAN+rVV10", "before_relaxation": {"source": "a calculated one from the Alexandria database", "space_group": "P2_1/c", "cell": {"a": 7.234, "b": 7.752, "c": 12.414, "beta": 120.1}, "sites": [["Sr", "4e", 0.3188, 0.1008, 0.7697], ["Ge", "2a", 0, 0, 0], ["Br", "4e", 0.0868, 0.0552, 0.2439], ["Br", "4e", 0.2547, 0.6932, 0.0802], ["Br", "4e", 0.3732, 0.1872, 0.0587]]}}, "values": {"formation_energy_eV_per_atom": -1.792, "energy_above_hull_meV_per_atom": 11, "cohesive_energy_eV_per_atom": 3.66, "band_gap_eV": 3.46, "gap_is_direct": false, "least_direct_gap_eV": 3.62, "density_g_per_cm3": 4.42, "volume_Å3_per_atom": 30.35, "magnetic_order": "none", "dimensions_of_bonding": 3, "is_polar": false, "nearest_neighbours_Å": {"Ge–Br": 2.76, "Sr–Br": 3.05}, "neighbours": {"Sr": "8 Br at 3.05 to 3.46 Å", "Ge": "6 Br (2 at 2.76, 2 at 2.79 and 2 at 2.80 Å) [GeBr₆ octahedron, angles 87 to 93°]", "Br1": "1 Ge at 2.76 Å and 2 Sr at 3.05 and 3.07 Å", "Br2": "1 Ge at 2.80 Å and 3 Sr (1 at 3.14, 1 at 3.24 and 1 at 3.46 Å)", "Br3": "1 Ge at 2.79 Å and 3 Sr (1 at 3.09, 1 at 3.20 and 1 at 3.46 Å)"}, "shortest_distances_of_other_pairs_Å": {"Sr–Ge": 3.97}, "lowest_mixture_of_other_formulas": [{"formula": "SrBr2", "space_group": "P4/n", "share_of_atoms": 0.667, "formation_energy_eV_per_atom": -2.424, "structure_is_from": "the Materials Project"}, {"formula": "GeBr2", "space_group": "P2_1/c", "share_of_atoms": 0.333, "formation_energy_eV_per_atom": -0.563, "structure_is_from": "the Materials Project"}], "energy_above_that_mixture_meV_per_atom": 11}, "notes_on_the_results": {"notes": ["Through its 8 Br, Sr shares a face with 1 Ge, edges with 4 Sr and 2 Ge, and corners with 6 Sr and 1 Ge. Through its 6 Br, Ge shares faces with 2 Sr, edges with 4 Sr, and corners with 2 Sr.", "The formation energy is relative to fcc Sr (ferromagnetic in r²SCAN+rVV10, unlike the real metal; the moments lower that metal by about 8 meV per Sr atom), diamond Ge and solid Br₂.", "No moments survive from a start with parallel spins.", "The band gap is indirect, from Γ to the zone-boundary point k = (0.5, 0, 0). The least direct gap lies at Γ. Here k is in the reciprocal axes of the conventional cell."], "on_the_method": {"known_error": "On compounds with a large volume per atom in our tests, it missed measured formation enthalpies by 0.06 eV per atom and volumes by 1.7% on average. Its competing phases and elements may have used any of our builds. Put on one zero, their energies agreed within 0.13 meV per atom in nine of ten, but about one magnetic run in fifty ended in another state."}}, "run_times": {"relaxation_and_ground_state": ["The learned potential PET-MAD, first guess at the structure, which DFT may not use (18 atoms): 22 s on 4 vCPUs (AMD EPYC).", "r²SCAN+rVV10 single point, 2 runs (18 atoms): 12 s (72 k-points) and 19 s (24 k-points, spin-polarised) on 16 vCPUs (Intel Xeon).", "r²SCAN+rVV10 relaxation, 2 runs (18 atoms, 24 k-points): 8 s (2 steps) and 18 s (6 steps) on 16 vCPUs (Intel Xeon).", "r²SCAN+rVV10 single point with band energies, 2 runs (18 atoms, 24 k-points): 12 s (bands at 31 k-points) and 18 s (bands at 54 k-points) on 16 vCPUs (Intel Xeon).", "Together these used 25 vCPU-minutes."]}}